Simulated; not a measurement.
{"formula": "Bi2O2(SeO4)", "space_group": "Ccce", "property": "point defect", "of": {"defect": "Pb on Bi's site"}, "method": {"name": "r²SCAN supercell at one k-point, searched from several starting structures in PBEsol, relaxed in VASP, given its energies by single points in our DFT code, corrected for its size, and set against HSE06's band edges", "program": "VASP 6.6.1 for the supercells' structures, with our DFT code for their energies, our DFT code for the band edges and the permittivity, and pydefect 0.10.1 for the correction", "known_error": "Twenty-four acceptors' levels were 0.26 eV from measured ones on average, and mostly too deep; formation energies were 0.5 eV off for Schottky and Frenkel pairs, nearly all in halides, and a like calculation of neutral oxygen vacancies was 0.8 eV off. All those tests but the oxygen vacancies' had VASP's energies for the supercells, and not our DFT code's. The cells weren't relaxed again in our DFT code, which would usually change the energies only slightly."}, "notes": ["Charges from +1 to −1 were calculated, in a supercell of 72 atoms whose images lie 10.0 Å apart. There, at one mean-value k-point, away from Γ, VASP relaxed nine defect structures with PBEsol, and then, with r²SCAN, the best at each charge that the defect held. A relaxation stops, often at its first step in the second functional, once it is predicted to gain under 4 meV more in the first or 8 meV in the second, and that gain is counted. One that runs out of steps may have up to 50 meV left. The size correction (after Kumagai and Oba) uses a static permittivity of 23 to 63 by axis.", "Spin–orbit coupling is left out, and could move a level in the 6p shell of Pb by half an eV or more, though hardly one in its 6s shell.", "Only the nearest neighbours are listed, so longer bonds may be left out. In such a compound of Bi, HSE06's gap may be too wide as well as too narrow, and the levels' depths err with it. The edges' error also passes into the formation energies of charged states, and of those with a shallow or localised carrier.", "The remaining notes are on the crystal's structure and ground state.", "With spin–orbit coupling a gap in r²SCAN is usually too narrow, so it needn't be nearer the real one than the gap without."], "caution": "Some of these results are doubtful; see the notes after them.", "structure": {"origin_choice": 2, "cell": {"a": 5.727, "b": 15.221, "c": 5.746}, "sites": [["Bi", "8f", 0, 0.5788, 0.25], ["Se", "4a", 0, 0.25, 0.25], ["O", "8h", 0.25, 0, 0.0116], ["O", "16i", 0.1569, 0.1803, 0.4063]], "relaxed_in": "r²SCAN", "starting_structure": "a guess, made by putting other elements into another crystal's structure, and relaxing or resizing it with learned potentials"}, "values": {"host_band_gap_eV": 3.53, "stable_charges": [-1], "further_charges_may_be_stable": true, "transition_levels": [], "formation_energy_with_fermi_level_at_valence_band_top_eV": {"-1": 2.27}, "formation_energy_with_fermi_level_in_mid_gap_eV": 0.5, "growth_for_these_energies": {"chemical_potentials_from_elements_at_0_K_eV": {"Pb": -3.06, "Bi": -3.07}, "in_equilibrium_with": ["the phases into which the crystal would decompose, in its place", "solid Bi₁₄O₁₆(SeO₄)₅ (structure by analogy)", "solid Bi₂O(SeO₄)₂ (structure by analogy)", "solid Bi₂O₂(SeO₃) from the Materials Project", "solid PbSeO₄ from the Materials Project"]}}, "ground_state": {"method": "r²SCAN", "program": "our DFT code", "energy_above_hull_meV_per_atom": 9, "magnetic_order": "none"}, "notes_on_the_results": {"notes": ["Aligned by the mean electrostatic potential, HSE06's valence-band top lies 0.53 eV below r²SCAN's, and its conduction-band bottom 0.29 eV above r²SCAN's, whose gap is 2.70 eV with the supercell's settings. These values leave out spin–orbit coupling, which narrows the ground state's gap by 0.48 eV. Unless it is said below, a deep level stays put while those edges move, so its depth changes by that edge's shift.", "The formation energies and levels are from single points in our DFT code with r²SCAN, at the same k-point, on the structures that VASP relaxed: the perfect cell's and the defect's at charges of +1, 0 and −1, and also as the trapped hole distorts it. The elements' energies are our DFT code's too, as the chemical potentials are. The structures, the spins, the orbitals that decide which states count and the relaxation that follows a capture are VASP's. So are r²SCAN's own gap and band edges above.", "At a charge of −1, it has 8 O at 2.52 to 2.67 Å, where Bi had 8 O at 2.32 to 2.66 Å. At a charge of +1, it has 8 O at 2.24 to 2.53 Å, where Bi had 8 O at 2.32 to 2.66 Å.", "By these energies the crystal can't form from O₂ at 1000 K and 1 bar (−1.10 eV for O), so, of the growths that its competing phases allow, the one that needs the least of that gas is taken, whether or not it is the best. These energies put the crystal 9 meV per atom above its competing phases of other formulas, which is within the functional's error, so it is taken as level with them, which narrows the chemical potentials' range or fixes them.", "The following capture's numbers are only for information, and aren't settled, since the energy of one of its two charges isn't. At a charge of 0 the defect can capture an electron from the conduction-band bottom, which frees 2.52 eV. The atoms then move, by 3.0 amu^½ Å in mass-weighted distance, and give 0.92 eV to phonons, so the emission peaks at 1.60 eV. Of that relaxation, 0.34 eV is the correction for the cell's size, mostly for the ions' polarisation beyond it. The motion and its forces are only those within the cell. By the forces that set off that motion, the phonons' mean energy is 54 meV, and so the Huang–Rhys factor is 17. That makes the band 0.53 eV wide at half its height in the cold, and 0.60 eV at 300 K. The two states' parabolas cross 0.70 eV up, which is the classical barrier to capture without light. Any error in HSE06's gap passes into these energies. This capture is at the level (0/−1), 1.01 eV above the valence-band top and 2.52 eV below the conduction-band bottom. That isn't among the levels above, since the state at a charge of 0 misses being stable by 0.07 eV where it comes nearest. In that state the hole traps itself. 35% of its orbital is on one Pb, with 39% in all on four O nearby. The Pb's 8 bonds to O, of 2.52 to 2.67 Å, shorten by between 0.02 and 0.19 Å.", "At a charge of +1, but for the move of the valence-band top to HSE06's, holes are bound hardly more deeply than in the perfect crystal, if at all, and may lie on the host. So that charge isn't counted. Whether a charge more positive than −1 is stable isn't known, since that turns on an energy that this method can't give.", "These numbers aren't settled, and are only for information. With the Fermi level at the valence-band top, the formation energy came out at 0.11 eV at a charge of +1 and 1.26 eV at 0. Counted from the valence-band top, the runs put the level (+1/−1) at 1.08 eV.", "With the Fermi level less than 1.26 eV below the conduction-band bottom its energy is below zero, so it would form until it had pushed the Fermi level back.", "The remaining notes are on the crystal's structure and ground state.", "Without spin–orbit coupling, a wide gap in r²SCAN of an oxide of Bi is typically within about 10% of the measured edge of absorption."]}, "run_times": {"this_property": ["Our DFT code, r²SCAN single point, 2 runs (18 atoms): 10 s (36 k-points) and 22 s (160 k-points) on 4 vCPUs (AMD EPYC).", "Our DFT code, HSE06 single point with band energies (18 atoms, 36 k-points, bands at 3 k-points): 70 s on 16 vCPUs (AMD EPYC).", "Our DFT code, r²SCAN single point with band energies (18 atoms, 72 k-points, bands at 4 k-points): 17 s on 4 vCPUs (AMD EPYC).", "Our DFT code, r²SCAN DFPT Γ-point phonons, permittivity and Born charges with their ground state (18 atoms, 75 k-points, further k-points of its own for the field's response): 56 s on 16 vCPUs (AMD EPYC).", "pydefect, finite-size charge corrections, 16 runs: 2 to 4 s each on 4 vCPUs, summing to 37 s.", "Our DFT code, r²SCAN single point, 5 runs (72 atoms, 1 k-point): from 34 s (charged cell) to 65 s (spin-polarised) on 4 vCPUs (Intel Xeon), summing to 3.9 min.", "Our DFT code, r²SCAN single point with band energies (18 atoms, 72 k-points, bands at 14 k-points): 53 s on 4 vCPUs (Intel Xeon).", "Its runs, timed or not, include those on the perfect crystal, and any on an element, but not those behind its hull of competing phases."]}}